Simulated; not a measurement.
{"formula": "MgFeZn", "space_group": "Imma", "property": "magnetic ground state among collinear orders", "method": {"name": "r²SCAN", "program": "our DFT code", "known_error": "On metals of V to Ni other than oxides and halides in our tests, it told rightly whether a magnet has a net moment or is an antiferromagnet in 82 of 96, made strong magnets' net moments 14% too large on average, and gave moments to 13 of 22 that have no magnetic order. Its competing phases and elements may have used any of our builds. Put on one zero, their energies agreed within 0.13 meV per atom in nine of ten, but about one magnetic run in fifty ended in another state."}, "notes": ["The moments are spins alone, and a site's is that within a sphere whose radius is about 0.4 of its atom's shortest bond.", "r²SCAN puts the magnetic metals Cr, Fe and Co too low in energy beside many of their compounds, so one that has been made can seem unstable, most of all where that element is among its competing phases.", "Plain r²SCAN's moments in the antiferromagnetic metals that we tested were about right where the measured ones are large, but 1 to 2 μB too high where those are about 2 μB or less. Plain r²SCAN also gives moments, small or large, to many metals that have no magnetic order."], "caution": "Some of these results are doubtful; see the notes after them.", "structure": {"cell": {"a": 5.079, "b": 5.121, "c": 7.087}, "sites": [["Mg", "4e", 0, 0.25, 0.6208], ["Fe", "4c", 0.25, 0.25, 0.25], ["Zn", "4a", 0, 0, 0]], "relaxed_in": "r²SCAN", "starting_structure": "a guess, made by putting other elements into another crystal's structure, and relaxing or resizing it with learned potentials"}, "values": {"magnetic_order": "antiferromagnetic", "kind_of_order_is_decided_in_this_method": true, "net_moment_μB_per_formula_unit": 0.0, "site_moments_μB": {"Fe": [2.74, -2.74]}, "list_of_orders": [{"order": "the ground state's order (spins opposed in none of the Fe–Fe pairs at 2.49 Å, all at 4.44 Å, none at 5.07 Å and all at 5.09 Å)", "energy_meV_per_magnetic_atom": -87}, {"order": "spins opposed in none of the Fe–Fe pairs at 2.49 Å, half at 4.44 Å, all at 5.07 Å and half at 5.09 Å", "energy_meV_per_magnetic_atom": -49}, {"order": "parallel spins", "energy_meV_per_magnetic_atom": 0}, {"order": "spins opposed in half of the Fe–Fe pairs at 2.49 Å, all at 4.44 Å, none at 5.07 Å and half at 5.09 Å", "energy_meV_per_magnetic_atom": 21}, {"order": "spins opposed in all of the Fe–Fe pairs at 2.49 Å, none at 4.44 Å, none at 5.07 Å and all at 5.09 Å", "energy_meV_per_magnetic_atom": 60}]}, "ground_state": {"method": "r²SCAN", "program": "our DFT code", "energy_above_hull_meV_per_atom": 94}, "repeats": [{"of": "relaxation and ground state", "report": ["VASP relaxed MgFeZn again in r²SCAN, from our DFT code's structure but with its own starting spins, with VASP's own PAW files and energies of the elements. Our DFT code's values are in brackets.", "It has space group Imma, with a = 5.073 Å (5.079 Å), b = 5.115 Å (5.121 Å), c = 7.083 Å (7.087 Å).", "Formation energy: 0.009 eV per atom (0.011).", "Volume: 15.31 Å³ per atom (15.36).", "Gap: 0.00 eV (0.00).", "Net moment: 0.00 μB per formula unit (0.00).", "Largest site moment: 2.74 μB (2.74).", "Magnetism: antiferromagnetic, with no net moment. Spins are parallel out to 2.54 Å, and opposed in all of the Fe–Fe pairs at 4.37 Å and in all at 5.05 Å. The spins form alternating (001) layers, 3.5 Å apart. The moments within atomic spheres, whose radii are about 0.4 of each atom's shortest bond and so grow with it, are Fe ±2.74 μB.", "This is the lowest state found from ten collinear starts. On the structure relaxed from parallel spins, rougher runs with fewer k-points give the states these energies in meV per Fe, by the share of Fe–Fe pairs that are opposed: this order (none at 2.50 Å, all at 4.43 Å, none at 5.06 Å and all at 5.08 Å), −132; none at 2.50 Å, half at 4.43 Å, all at 5.06 Å and half at 5.08 Å, −52; half at 2.50 Å, all at 4.43 Å, none at 5.06 Å and half at 5.08 Å, −27; half at 2.50 Å, half at 4.43 Å, all at 5.06 Å and half at 5.08 Å, −16.1; parallel, 0; all at 2.50 Å, none at 4.43 Å, none at 5.06 Å and all at 5.08 Å, +12.4. With each relaxed and with the full k-points, this state lies 104 meV per Fe below parallel spins. The list leaves out further states, from +17.9 up."], "run_times": {"this_calculation": ["VASP, r²SCAN single point, 6 runs (6 atoms, light settings): from 1.9 min (7×7×7 k-mesh) to 35 min (384 k-points, spin-polarised) on 4 vCPUs (AMD EPYC), summing to 72 min.", "VASP, r²SCAN single point, 11 runs (spin-polarised): from 5.6 min (12 atoms, 192 k-points, light settings) to 75 min (6 atoms, 480 k-points) on 16 vCPUs, summing to 3.5 h.", "The learned potential PET-OMat, finite-difference Hessian to precondition DFT's relaxation, 6 runs: from 10 s (6 atoms) to 11 s (12 atoms) on 4 vCPUs (AMD EPYC), summing to 64 s.", "VASP, r²SCAN relaxation, 7 runs (spin-polarised): from 7.4 min (6 atoms, 200 k-points, 4 steps) to 67 min (12 atoms, 240 k-points, 3 steps) on 16 vCPUs, summing to 3.7 h.", "VASP, r²SCAN single point with band energies (12 atoms, 240 k-points, bands at 123 k-points, spin-polarised): 19 min on 16 vCPUs (Intel Xeon).", "Together these used 124 vCPU-hours."]}}], "notes_on_the_results": {"notes": ["By their coarse meshes of k-points, the list's energies can be several meV off.", "Spins are parallel out to 2.54 Å, and opposed in all of the Fe–Fe pairs at 4.37 Å and in all at 5.06 Å. The spins form alternating (001) layers, 3.5 Å apart.", "This is the lowest state found from ten collinear starts. The list's distances and energies, per Fe, are from rougher runs with fewer k-points, on the structure relaxed from parallel spins. With the two compared states relaxed and with the full k-points, this state lies 111 meV per Fe below parallel spins. The list leaves out further states, from +25 up."]}}